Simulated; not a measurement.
{"formula": "Li2Sr4Al2Ta2ON8", "space_group": "P2_1/c", "property": "relaxed structure and formation energy", "method": {"name": "r²SCAN", "program": "dft", "known_error": "On compounds other than oxides and halides in our tests, it missed measured formation enthalpies by 0.06 eV per atom and volumes by 1.6% on average. Its competing phases and elements may have used any of our builds. Put on one zero, their energies agreed within 0.13 meV per atom in nine of ten, but about one magnetic run in fifty ended in another state."}, "notes": ["A learned potential took the relaxation's first steps, and DFT finished it. No distortion of lower symmetry was looked for, except any that an order of spins or orbitals brings, so the crystal may be unstable against one.", "The values with spin–orbit coupling rest on a further run, with no atom moved. All the others leave it out.", "The hull is built from a list of measured and predicted phases of these elements, in the same method. Most of those were relaxed by a learned potential and then loosely by DFT, which in a few left the potential's cell as it was.", "In our tests the cohesive energies of 22 transition metals missed by 0.4 eV per atom on average, and a compound carries its elements' errors in proportion.", "A label such as Sr1 counts that element's sites, in the structure's order.", "Our list of phases has no other structure of this formula, so none was compared.", "The gap in r²SCAN is typically 20 to 30% too narrow, by our tests."], "structure": {"cell": {"a": 6.006, "b": 9.996, "c": 10.853, "beta": 120.11}, "sites": [["Li", "4e", 0.3079, 0.0121, 0.0034], ["Sr", "4e", 0.0662, 0.2431, 0.0718], ["Sr", "4e", 0.2622, 0.5642, 0.7967], ["Al", "4e", 0.3849, 0.2463, 0.9027], ["Ta", "4e", 0.2754, 0.599, 0.24], ["O", "2a", 0, 0, 0], ["N", "4e", 0.0676, 0.1671, 0.3305], ["N", "4e", 0.3153, 0.0871, 0.7965], ["N", "4e", 0.3839, 0.632, 0.1011], ["N", "4e", 0.4964, 0.6959, 0.411]], "relaxed_in": "r²SCAN", "before_relaxation": {"source": "a calculated one from the Materials Project", "space_group": "P2_1/c", "cell": {"a": 6.052, "b": 10.09, "c": 10.964, "beta": 120.14}, "sites": [["Li", "4e", 0.31, 0.0065, 0.0034], ["Sr", "4e", 0.0673, 0.2397, 0.0694], ["Sr", "4e", 0.2677, 0.5654, 0.803], ["Al", "4e", 0.3823, 0.2442, 0.8997], ["Ta", "4e", 0.2732, 0.5975, 0.2394], ["O", "2a", 0, 0, 0], ["N", "4e", 0.07, 0.1663, 0.3333], ["N", "4e", 0.307, 0.09, 0.7877], ["N", "4e", 0.3876, 0.6342, 0.1038], ["N", "4e", 0.4904, 0.6887, 0.4149]]}}, "values": {"formation_energy_eV_per_atom": -1.517, "energy_above_hull_meV_per_atom": 4, "cohesive_energy_eV_per_atom": 5.44, "band_gap_eV": 3.2, "gap_is_direct": false, "least_direct_gap_eV": 3.35, "density_g_per_cm3": 5.35, "volume_Å3_per_atom": 14.83, "magnetic_order": "none", "formation_energy_with_spin_orbit_eV_per_atom": -1.517, "band_gap_with_spin_orbit_eV": 3.2, "least_direct_gap_with_spin_orbit_eV": 3.35, "dimensions_of_bonding": 3, "is_polar": false, "nearest_neighbours_Å": {"Al–N": 1.84, "Li–O": 1.84, "Ta–N": 1.92, "Sr–O": 2.52, "Sr–N": 2.58}, "neighbours": {"Li": "1 O at 1.84 Å, 3 N (1 at 2.13, 1 at 2.39 and 1 at 2.43 Å) and 1 Li at 2.36 Å [LiON₃, with angles of 83 to 121°; 1 more N at 2.78 Å]", "Sr1": "1 O at 2.52 Å and 5 N at 2.58 to 2.90 Å [2 more N at 3.51 to 3.60 Å]", "Sr2": "7 N (3 at 2.69 to 2.74 and 4 at 3.08 to 3.21 Å) and 1 O at 2.86 Å", "Al": "4 N at 1.84 to 1.88 Å [AlN₄ tetrahedron, angles 106 to 118°]", "Ta": "4 N at 1.92 to 1.95 Å [TaN₄ tetrahedron, angles 105 to 114°]", "O": "2 Li at 1.84 Å (180° apart) and 4 Sr (2 at 2.52 and 2 at 2.86 Å)", "N1": "1 Al at 1.87 Å, 1 Ta at 1.93 Å (Al–N–Ta 173°) and 4 Sr at 2.70 to 3.21 Å", "N2": "1 Al at 1.88 Å, 1 Ta at 1.94 Å (Al–N–Ta 164°), 2 Li at 2.39 and 2.43 Å and 3 Sr (1 at 2.72, 1 at 3.10 and 1 at 3.18 Å)", "N3": "1 Al at 1.86 Å, 1 Ta at 1.95 Å (Al–N–Ta 132°) and 3 Sr (1 at 2.69, 1 at 2.70 and 1 at 3.08 Å)", "N4": "1 Al at 1.84 Å, 1 Ta at 1.92 Å, 1 Li at 2.13 Å and 2 Sr at 2.58 and 2.74 Å"}, "shortest_distances_of_other_pairs_Å": {"Li–Al": 2.72, "Li–Ta": 2.79, "Li–Sr": 3.01, "Sr–Al": 3.11, "Sr–Ta": 3.34, "Al–Ta": 3.48, "Sr–Sr": 3.53}, "lowest_mixture_of_other_formulas": [{"formula": "Sr2TaN3", "space_group": "C2/c", "share_of_atoms": 0.474, "formation_energy_eV_per_atom": -1.357, "structure_is_from": "the Materials Project"}, {"formula": "AlN", "space_group": "P6_3mc", "share_of_atoms": 0.21, "formation_energy_eV_per_atom": -1.631, "structure_is_from": "the Materials Project"}, {"formula": "Li4TaN3", "space_group": "Ibca", "share_of_atoms": 0.21, "formation_energy_eV_per_atom": -1.053, "structure_is_from": "the Materials Project"}, {"formula": "SrO", "space_group": "Fm-3m", "share_of_atoms": 0.105, "formation_energy_eV_per_atom": -2.976, "structure_is_from": "the Materials Project"}], "energy_above_that_mixture_meV_per_atom": 4}, "notes_on_the_results": {"notes": ["Through its 1 O and 3 N, Li shares edges with 1 Li, 3 Sr, 1 Al and 1 Ta, and corners with 1 Li (Li–O–Li 180°), 6 Sr, 1 Al and 1 Ta. Through its 1 O and 5 N, Sr1 shares a face with 1 Sr, edges with 1 Li, 3 Sr, 2 Al and 1 Ta, and corners with 3 Li, 5 Sr (Sr–N/O–Sr 128 to 180°), 1 Al and 3 Ta. Through its 1 O and 7 N, Sr2 shares a face with 1 Sr, edges with 2 Li, 4 Sr, 3 Al and 3 Ta, and corners with 3 Li, 7 Sr, 1 Al and 1 Ta. Through its 4 N, Al shares edges with 1 Li and 5 Sr, and corners with 1 Li, 2 Sr and 4 Ta. Through its 4 N, Ta shares edges with 1 Li and 4 Sr, and corners with 1 Li, 4 Sr and 4 Al.", "The formation energy is relative to bcc Li, fcc Sr (ferromagnetic in r²SCAN, unlike the real metal; the moments lower that metal by about 8 meV per Sr atom), fcc Al, bcc Ta, O₂ molecules and N₂ molecules.", "The relaxed crystal is itself among the listed phases, one from the Materials Project, and the Materials Project or the COD lists a sample in its space group.", "No moments survive from a start with parallel spins.", "The band gap is indirect, from the zone-boundary point k = (0.5, 0, 0) to Γ. The least direct gap lies at Γ. Here k is in the reciprocal axes of the conventional cell."]}, "run_times": {"relaxation_and_ground_state": ["The learned potential PET-MAD, first guess at the structure, which DFT may not use (38 atoms): 19 s on 4 vCPUs (AMD EPYC).", "r²SCAN single point, 2 runs (38 atoms): 21 s (12 k-points) and 25 s (20 k-points, spin-polarised) on 4 vCPUs.", "r²SCAN single point (38 atoms, 72 k-points): 3 s on one H100 GPU.", "r²SCAN relaxation (38 atoms, 20 k-points, 7 steps): 5 s on one H100 GPU.", "r²SCAN single point with band energies (38 atoms, 20 k-points, bands at 75 k-points): 26 s on 16 vCPUs (AMD EPYC).", "r²SCAN single point with band energies, 2 runs (38 atoms, 20 k-points): 22 s (bands at 20 k-points) and 23 s (bands at 10 k-points) on 4 vCPUs.", "r²SCAN+SOC single point with band energies (38 atoms, 12 k-points, bands at 14 k-points): 58 s on 16 vCPUs (Intel Xeon).", "Together these used 30 vCPU-minutes and 8 s of an H100."]}}